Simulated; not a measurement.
{"formula": "Li2AgSn", "space_group": "Fm-3m", "property": "optical response and colour of a metal", "method": {"name": "r²SCAN", "program": "dft", "known_error": "In our tests on 21 metals, its reflectance near 633 nm missed the measured one by 4 percentage points in the median, but by 19 to 28 in copper, TiN and AuAl₂, and in an earlier test by 38 in VN."}, "notes": ["The spectrum is that of independent particles, without local fields or spin–orbit coupling. The free electrons' damping isn't calculated, but taken as 0.1 eV. The transitions between bands are smeared by 0.1 eV, and their lifetimes, which would smooth peaks and dips, are left out.", "A reflectance is a flat surface's at normal incidence, and the colour is that of its mirror reflection in daylight. They and ε are means over polarisations. The film is free-standing and has that mean ε, and the sunlight is AM1.5G. The sphere is far smaller than the wavelength, and a value for a range is a mean over photon energy. The dip is the lowest clear local minimum from 390 to 750 nm, and its place is only rough.", "r²SCAN puts the filled d bands of Ag too high, so any transitions from them begin too low, in a true metal by some tenths of an eV.", "The lowest plasmon is taken as the first energy at which ε₁ rises through zero with an ε₂ under 2, or under 5 if that zero is sharp. The strongest peak of energy loss can lie far higher. Over 8 eV ε₁ often grazes zero, so the plasmon can be many eV wide, and another zero could have counted. Its energy hasn't been tested against measurement.", "The remaining notes are on the crystal's structure and ground state.", "A real form can lie above another if it is made at high pressure or temperature. DFT can also misrank two forms, as r²SCAN puts rutile above anatase, and hcp Co above bcc."], "values": {"unscreened_plasma_energy_of_free_electrons_eV": 7.17, "lowest_plasmon_eV": 12.21, "interband_onset_eV": null, "reflectance_percent": {"450 nm": 73, "550 nm": 47, "633 nm": 50, "650 nm": 52}, "permittivity_at_633_nm": {"ε1": -2.1, "ε2": 13}, "dip_in_reflectance": {"wavelength_nm": 570, "reflectance_percent": 46}, "interband_ε2": {"0.5 eV": 28, "0.75 eV": 26, "1 eV": 9.9, "1.25 eV": 4.1, "1.5 eV": 9.0, "2 eV": 13, "3 eV": 10, "5 eV": 3.5}, "plasmonic_quality_−ε1/ε2_at_633_nm": 0.16, "colour_CIELAB": {"L*": 77, "a*": 4, "b*": -19, "C*": 19}, "sunlight_absorbed_by_an_opaque_piece_percent": 30, "daylight_through_a_10_nm_film_percent": 25, "absorption_of_a_small_sphere_in_water_um2_per_um3": {"400 to 700 nm": 13, "700 to 1350 nm": 6.6}, "mean_interband_ε2_from_800_to_2500_nm": 15}, "structure": {"cell": {"a": 6.48}, "sites": [["Li", "8c", 0.25, 0.25, 0.25], ["Ag", "4a", 0, 0, 0], ["Sn", "4b", 0.5, 0.5, 0.5]], "relaxed_in": "r²SCAN", "starting_structure": "a calculated one from the Materials Project"}, "ground_state": {"method": "r²SCAN", "program": "dft", "energy_above_hull_meV_per_atom": 88, "magnetic_order": "none"}, "notes_on_the_results": {"notes": ["The mean ε₁ first rises through zero at 2.08 eV, but with an ε₂ of 14 that is too damped to count as a plasmon. The lowest zero that is sharp, or has little loss, is the plasmon at 12.21 eV.", "Up to 8 eV, the mean ε₂ of the transitions between bands has local peaks of 32 at 0.6 eV, 31 at 2.5 eV and 3.5 at 5.0 eV. It is already over 1 at 0.3 eV, the lowest energy that is looked at, so no onset is given. A clear window, in which it stays under 1 just above the plasmon, is looked for only where the plasmon lies under 5 eV.", "Between 0.5 and 5 eV, a small sphere of it in water absorbs with its most prominent peak at 4.44 eV, where its cross-section for each volume is 198 μm² per μm³ and ε is −3.4 + 2.4i. The sphere's plasmon needs ε₁ near −3.5 and a small ε₂.", "The remaining notes are on the crystal's structure and ground state.", "The crystal lies 88 meV per atom above another structure of this formula, a measured one (COD 1509448) in space group F-43m."]}, "run_times": {"this_property": ["r²SCAN single point with independent-particle optics (4 atoms, 1,024 k-points, 42 bands, k·p interpolation between the k-points): 16 s on 4 vCPUs (AMD EPYC)."]}}